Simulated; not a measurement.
{"formula": "Ba2CoO4", "space_group": "Cmcm", "property": "band gap", "method": {"name": "HSE06, without phonons or spin–orbit coupling", "program": "dft", "known_error": "In our tests on 44 magnetic insulators of 3d metals, HSE06 missed the measured gap, mostly an edge of absorption, by 0.7 eV on average, and was usually too wide."}, "notes": ["Whether the gap is direct is judged in the zone of the magnetic cell, which is twice as large as the crystal's primitive cell and folds its bands.", "Excitations within a partly filled d shell can absorb light far below this gap.", "The remaining notes are on the crystal's structure and ground state.", "r²SCAN+U can choose the wrong magnetic order, or give one to a crystal that really has none."], "caution": "The crystal's structure or ground state is in some doubt; see the notes after the results.", "structure": {"cell": {"a": 8.078, "b": 11.848, "c": 5.703}, "sites": [["Ba", "8g", 0.2428, 0.1413, 0.25], ["Co", "4c", 0, 0.8574, 0.25], ["O", "8f", 0, 0.2386, 0.5049], ["O", "8g", 0.1943, 0.9277, 0.25]], "relaxed_in": "r²SCAN+U (U = 2.3 eV on Co)", "starting_structure": "a calculated one from the Alexandria database"}, "values": {"band_gap_eV": 3.14, "gap_type": "direct", "least_direct_gap_eV": 3.14, "sizes_of_the_largest_moments_within_atomic_spheres_μB": {"Co": 3.02, "O": 0.39}}, "measured": ["Measured on Ba2CoO4 (P21/c): ordered moment 2.69 μB (for Co, at 5 K, by neutron diffraction, on a single crystal).", "Measured on Ba2CoO4 (monoclinic, P21/c): ordered moment 2.69 μB (single crystal, for Co, 5 K, single-crystal neutron diffraction)."], "ground_state": {"method": "r²SCAN+U", "program": "dft", "energy_above_hull_meV_per_atom": 122, "band_gap_eV": 1.84, "magnetic_order": "antiferromagnetic"}, "notes_on_the_results": {"notes": ["The remaining notes are on the crystal's structure and ground state.", "The crystal lies 122 meV per atom above another structure of this formula, one from the Materials Project in space group P2_1/c."]}, "run_times": {"this_property": ["HSE06 single point with band energies (28 atoms, 18 k-points, bands at 4 k-points, spin-polarised): 75 s on 16 vCPUs (Intel Xeon)."]}}